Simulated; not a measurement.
{"material": "Pm-3m MgAu(111) on Cmcm CaAg(010)", "family": "joints between two conductors", "design": {"substrate": "CaAg", "film": "MgAu", "fit": 1}, "method": "One abrupt interface between two stoichiometric slabs in vacuum, at 0 K, with the film strained to the substrate. Indices are on the axes of each space group's standard setting. Each crystal was relaxed beforehand in r²SCAN+rVV10 in VASP. The learned potential PET-MAD ranked its faces and endings, and with D3 chose the arrangement, and but for magnetic metals and some other magnets set the film's thinning and inner displacements and each slab's far face, which DFT holds as they are. r²SCAN+rVV10 in our DFT code (PAW, 480 eV, dipole correction) relaxed up to 6 Å on each side of the interface, and the same atoms of each slab alone, for up to three pairs of endings. The values are those of the pair with the highest work of separation less the cost of its two cuts, which is the potential's less what the bare slabs gain in DFT.", "check_against_measurements": {"summary": "The works were compared with published values for 30 pairs. The 6 pairs of solid elements, whose values rest on estimated surface energies, were 0.27 J/m² off (root mean square), but the 24 of a metal on a carbide, nitride or boride, mostly measured as liquid drops and then raised by 28% (the median by which the solid metals' calculated surface energies exceed their liquids' measured surface tensions), were 1.3 J/m² too high on average, and their differences hardly beat predicting none (1.15 against 1.26 J/m²). The work functions of 41 faces, nearly all of elements, were 0.31 eV off, and 0.11 eV too low on average. Works between other compounds, and the distance, are unchecked. About a fifth of the library was added after this comparison: most of its magnets, ordered alloys and semimetals, every crystal of over 24 atoms, and those with Pr, Nd or a noble gas.", "properties": {"work of separation": {"bar": "missed, with an error in a change of 1.18 J/m², against a bar of 0.45 and 1.44 for predicting no change", "least_change_taken_as_resolved": "1.45 J/m²"}, "contact potential": {"bar": "missed, with an error in a change of 0.41 eV, against a bar of 0.30 and 0.82 for predicting no change", "least_change_taken_as_resolved": "0.45 eV"}}}, "warnings": ["Nothing tests how far the two crystals would react in time, or whether this interface could be grown. Other faces, endings or oxygen contents can give very different values."], "substrate": {"formula": "CaAg", "space_group": "Cmcm", "lattice_lengths_A": [3.979, 11.276, 4.695], "face": "(010)", "cells_in_the_ending": 1, "outer_planes_before_relaxing": "Ca, Ag at 0.8 Å, Ag at 2.4 Å", "on_the_relaxed_bare_face": "each element's outermost atom lies at a depth of 0.0 Å for Ca and 0.8 Å for Ag", "bare_work_function_eV": 2.76}, "film": {"formula": "MgAu", "space_group": "Pm-3m", "lattice_lengths_A": [3.253, 3.253, 3.253], "face": "(111)", "cells_in_the_ending": 1, "outer_planes_before_relaxing": "Au, Mg at 0.9 Å, Au at 1.9 Å, Mg at 2.8 Å", "on_the_relaxed_bare_face": "each element's outermost atom lies at a depth of 0.0 Å for Au and 0.5 Å for Mg", "note": "The lattice lengths are the unstrained crystal's, and the bare levels the strained film's.", "bare_work_function_eV": 4.34}, "fit": "2 cells of MgAu(111) on 2 of CaAg(010), with [10-1] along [001], in 37.4 Å² and 52 atoms; the film is strained by +2.1% and −0.1% in the plane and −0.3% along its normal", "values": {"work_of_separation_J_per_m2": 1.93, "shortest_distance_across_A": 2.81, "contact_potential_eV": 1.59}, "standard_errors": {}, "definitions": {"work_of_separation_J_per_m2": "The energy to part the interface into two relaxed slabs, with the film still strained.", "shortest_distance_across_A": "The shortest distance between an atom of the substrate and one of the film.", "contact_potential_eV": "The film's work function less the substrate's, on the bare faces that join."}, "search": ["the learned potential PET-MAD, with D3's dispersion, relaxed 32 placings of 2 pairs of endings, and has a work of separation of 2.01 J/m² for this one", "CaAg ends, before relaxing and in one cell of its face, in Ca, Ag at 0.8 Å, Ag at 2.4 Å", "MgAu ends, before relaxing and in one cell of its face, in Au, Mg at 0.9 Å, Au at 1.9 Å, Mg at 2.8 Å"], "other_endings": ["in the same DFT with MgAu ending in Mg, Au at 0.9 Å, Mg at 1.9 Å, Au at 2.8 Å, which ranks 0.45 J/m² behind: contact potential +0.79 eV and work of separation 1.49 J/m², with a bare work function of 3.55 eV for MgAu and Mg–Ag nearest across (its joined cell's furthest atom, of Au, moved 0.51 Å)"], "bonding": "shortest distance across 2.81 Å (Au–Ag, the film's atom first); contacts within 1.17 times their covalent radii and 0.7 Å of both atoms' shortest: Au–Ag 5.4 per nm² at 2.81–2.84 Å, Au–Ca 16.1 per nm² at 2.86–3.50 Å, Mg–Ca 5.4 per nm² at 3.20 Å", "structure": {"cell_A": [[0.0, 4.695, 0.0], [-7.959, 0.0, 0.0], [0.0, 0.0, 43.2]], "symbols": "Ca Ag Ag Ca Ca Ag Ag Ca Ca Ag Ag Ca Ca Ag Ag Ca Ca Ag Ag Ca Ca Ag Ag Ca Mg Au Mg Au Mg Au Mg Au Mg Au Mg Au Mg Au Mg Au Mg Au Mg Au Mg Au Mg Au Mg Au Mg Au", "substrate_atoms": 24, "positions_from_the_learned_potential_A": [[-7.96, 1.18, 7.55], [-1.99, 3.52, 8.33], [-1.99, 1.17, 9.94], [-0.0, 3.52, 10.71], [-1.99, 1.17, 13.11], [-0.0, 3.52, 13.89], [-3.98, 1.17, 15.54], [-1.99, 3.52, 16.31], [-7.93, 1.14, 18.71], [-2.0, 3.54, 19.48], [-1.98, 1.18, 21.09], [-3.95, 3.91, 22.04], [-3.98, 1.18, 7.55], [-5.97, 3.52, 8.33], [-5.97, 1.17, 9.94], [-3.98, 3.52, 10.71], [-5.97, 1.17, 13.11], [-3.98, 3.52, 13.89], [-7.96, 1.17, 15.54], [-5.97, 3.52, 16.31], [-3.99, 1.2, 18.71], [-5.93, 3.51, 19.52], [-5.97, 1.18, 21.17], [-0.03, 3.22, 21.93], [-1.36, 4.62, 35.65], [-2.67, 2.27, 34.81], [-3.99, 4.62, 33.93], [-1.33, 4.61, 32.88], [-2.64, 2.26, 32.01], [-3.95, 4.61, 31.08], [-1.28, 4.61, 30.13], [-2.61, 2.26, 29.19], [-3.92, 4.61, 28.24], [-1.27, 4.62, 27.37], [-2.55, 2.28, 26.43], [-3.84, 4.61, 25.32], [-1.19, 4.59, 24.6], [-2.42, 2.13, 23.71], [-5.34, 2.27, 35.65], [-6.65, 4.62, 34.81], [-0.01, 2.27, 33.93], [-5.31, 2.26, 32.88], [-6.62, 4.61, 32.01], [-7.93, 2.26, 31.08], [-5.26, 2.26, 30.13], [-6.59, 4.61, 29.19], [-7.89, 2.27, 28.23], [-5.23, 2.26, 27.34], [-6.53, 4.61, 26.45], [-7.81, 2.28, 25.3], [-5.15, 2.29, 24.54], [-6.41, 0.05, 23.75]], "relaxed_positions_A": [[-7.96, 1.18, 7.55], [-1.99, 3.52, 8.33], [-1.99, 1.17, 9.94], [-0.0, 3.52, 10.71], [-1.99, 1.17, 13.11], [0.0, 3.52, 13.89], [-3.98, 1.17, 15.54], [-1.99, 3.52, 16.31], [-7.93, 1.12, 18.72], [-2.0, 3.54, 19.5], [-1.99, 1.17, 21.09], [-3.96, 3.91, 22.05], [-3.98, 1.18, 7.55], [-5.97, 3.52, 8.33], [-5.97, 1.17, 9.94], [-3.98, 3.52, 10.71], [-5.97, 1.17, 13.11], [-3.98, 3.52, 13.89], [-7.96, 1.17, 15.54], [-5.97, 3.52, 16.31], [-3.98, 1.22, 18.72], [-5.93, 3.51, 19.54], [-5.97, 1.19, 21.17], [-0.03, 3.19, 21.96], [-1.36, 4.62, 35.67], [-2.67, 2.27, 34.83], [-3.99, 4.62, 33.94], [-1.33, 4.62, 32.9], [-2.64, 2.27, 32.03], [-3.95, 4.61, 31.1], [-1.28, 4.62, 30.15], [-2.61, 2.27, 29.21], [-3.91, 4.62, 28.25], [-1.26, 4.62, 27.36], [-2.55, 2.28, 26.43], [-3.85, 4.63, 25.36], [-1.19, 4.58, 24.6], [-2.42, 2.12, 23.7], [-5.34, 2.27, 35.67], [-6.65, 4.62, 34.83], [-0.01, 2.27, 33.94], [-5.31, 2.27, 32.9], [-6.62, 4.62, 32.03], [-7.93, 2.27, 31.1], [-5.26, 2.27, 30.15], [-6.59, 4.62, 29.21], [-7.89, 2.27, 28.24], [-5.23, 2.27, 27.34], [-6.54, 4.61, 26.45], [-7.82, 2.26, 25.33], [-5.16, 2.31, 24.55], [-6.41, 0.07, 23.75]], "largest_force_eV_per_A": 0.021}, "run_times": ["structure search with the learned potential PET-MAD and D3 (52 atoms): 74 s on 16 vCPUs (AMD EPYC).", "r²SCAN+rVV10 relaxation of a slab in our DFT code, 4 runs (28 to 52 atoms): 63 to 123 s each on 16 vCPUs (Intel Xeon).", "r²SCAN+rVV10 single point of a slab in our DFT code, 4 runs (28 to 52 atoms): 52 to 167 s each on 16 vCPUs (Intel Xeon).", "r²SCAN+rVV10 relaxation of a slab in our DFT code (24 atoms): 25 s on 16 vCPUs (AMD EPYC).", "r²SCAN+rVV10 single point of a slab in our DFT code (24 atoms): 48 s on 16 vCPUs (AMD EPYC)."]}